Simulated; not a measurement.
{"formula": "InGa2Te3", "space_group": "C2/m", "property": "band gap under pressure", "method": {"name": "r²SCAN+rVV10, from cells of slightly less and more volume with the shape and atoms relaxed, at 0 K", "program": "dft", "known_error": "In our tests of r²SCAN on nine mostly stiff crystals without moments, the gap's dE/d ln V was on average 1.0 eV from the measured one and its dE/dP 7 meV per GPa, though a soft crystal's error per GPa can be many times that."}, "notes": ["Its molecules, chains or layers are only weakly bound to one another, so the modulus, and any slope per GPa, is rough.", "The slopes leave out spin–orbit coupling, which can change them.", "The remaining notes are on the crystal's structure and ground state.", "The gap in r²SCAN+rVV10 is typically 20 to 30% too narrow, by our tests."], "values": {"gap_slope_with_pressure_meV_per_GPa": -116, "gap_slope_with_log_volume_eV": 2.2, "least_direct_gap_slope_with_log_volume_eV": 2.04, "hydrostatic_bulk_modulus_GPa": 19.0}, "structure": {"cell": {"a": 17.896, "b": 4.152, "c": 10.808, "beta": 105.94}, "sites": [["In", "4i", 0.1398, 0, 0.4216], ["Ga", "4i", 0.243, 0, 0.2928], ["Ga", "4i", 0.4387, 0, 0.9159], ["Te", "4i", 0.1509, 0, 0.0534], ["Te", "4i", 0.1604, 0, 0.6903], ["Te", "4i", 0.4665, 0, 0.6842]], "relaxed_in": "r²SCAN+rVV10", "starting_structure": "a calculated one, made by putting other elements into a structure from the Materials Project or the Crystallography Open Database and relaxing it with the learned potential PET-OMat"}, "ground_state": {"method": "r²SCAN+rVV10", "program": "dft", "energy_above_hull_meV_per_atom": 18, "band_gap_eV": 1.26, "band_gap_with_spin_orbit_eV": 1.2, "magnetic_order": "none"}, "notes_on_the_results": {"notes": ["With 2% less and more volume (steps of 0.02 in ln V), and the shape and atoms relaxed, the pressure changes by +0.42 and −0.34 GPa, which is a bulk modulus of 19.0 GPa. Each 1% of volume changes a by 0.61%, b by 0.13% and c by 0.44%, and the angles too.", "The r²SCAN+rVV10 gap changes by −42 meV when squeezed and by +46 meV when stretched, so dE/d ln V is 2.20 eV and dE/dP is −115.7 meV per GPa.", "The least direct gap changes by −39 meV when squeezed and by +42 meV when stretched, so its dE/d ln V is 2.04 eV and its dE/dP is −107.2 meV per GPa."]}, "run_times": {"this_property": ["r²SCAN+rVV10 relaxation in a fixed cell, 9 runs (12 atoms, 120 k-points): from 12 s (3 steps) to 29 s (5 steps) on 16 vCPUs (AMD EPYC), summing to 2.9 min.", "r²SCAN+rVV10 single point with band energies, 3 runs (12 atoms, bands at 39 k-points): from 9 s (24 k-points) to 11 s (36 k-points) on 16 vCPUs (AMD EPYC), summing to 29 s.", "Together these used 54 vCPU-minutes."]}}